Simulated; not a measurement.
{"formula": "Cr2TeSe2", "space_group": "Immm", "property": "electric field gradients and quadrupole couplings", "method": {"name": "r²SCAN", "program": "dft", "known_error": "In our tests on 74 crystals, none a known magnet or with a U, 83 quadrupole couplings lay typically 10% from the measured ones, but small ones can be far off, and in four salts with nearly degenerate d orbitals Fe's Mössbauer splittings were mostly 1.6 to 3 times too large."}, "notes": ["The gradients are for atoms at rest. Vzz is the tensor's principal value of largest size. A coupling is the size of eQVzz/h, for the isotope's tabulated quadrupole moment Q (Stone, IAEA, INDC(NDS)-0833, 2021).", "Spin–orbit coupling is left out, which can move the gradients at and beside Te. In our tests it moved some heavy elements' by next to nothing, and Bi's in Bi₂Se₃ by over half.", "The gradients are those of the magnetic state, whose order, uneven filling of the orbitals or slight distortion can give a site a gradient or an asymmetry that the structure's symmetry forbids. Where it makes a site's atoms differ, the largest is given. An NQR line leaves out the hyperfine field of that order, which would split it.", "The remaining notes are on the crystal's structure and ground state.", "Without a U, r²SCAN can turn an insulating sulfide or selenide with moments into a metal, as r²SCAN did GaV₄S₈ in our tests, though most such metals had no gap in HSE06 either.", "r²SCAN can give a metal moments that are too large, or that the real one lacks, and can choose the wrong order.", "r²SCAN's large moments on Cr made several metals' volumes over 5% too large in our tests."], "caution": "Some of these results are doubtful; see the notes after them.", "values": {"sites": {"Cr": {"Vzz_1e21_V_per_m2": 0.36, "asymmetry": 0.8, "Vzz_axis": "along c", "isotope": "53Cr", "quadrupole_coupling_size_MHz": 1.32, "highest_NQR_line_MHz": 0.727}, "Te": {"Vzz_1e21_V_per_m2": -14.8, "asymmetry": 0.11}, "Se": {"Vzz_1e21_V_per_m2": 3.65, "asymmetry": 0.73}}}, "structure": {"cell": {"a": 3.759, "b": 5.042, "c": 12.216}, "sites": [["Cr", "4i", 0, 0, 0.1638], ["Te", "2b", 0, 0.5, 0.5], ["Se", "4j", 0.5, 0, 0.3033]], "relaxed_in": "r²SCAN", "starting_structure": "a calculated one from the Alexandria database"}, "ground_state": {"method": "r²SCAN", "program": "dft", "energy_above_hull_meV_per_atom": 114, "magnetic_order": "ferromagnetic"}, "notes_on_the_results": {"notes": ["By Löwdin's projections, Cr's d orbitals hold 4.79 electrons, and dxy + dx²−y² − (dxz + dyz)/2 − dz² is 0.00, with z along the axis of Vzz. These counts move charge from anions to cations, so they compare only between sites with like neighbours, and to about 0.03 electron. A positive imbalance makes Vzz more positive, but uneven p orbitals, which aren't counted, often outweigh it.", "At Te and Se, a coarser mesh of k-points may change the gradient by up to a quarter, or by 0.04 × 10²¹ V/m² where it is small.", "Where the asymmetry is near 1, Vzz's sign and axis say little."]}, "run_times": {"this_property": ["r²SCAN single point with electric field gradients, 2 runs (5 atoms, spin-polarised): 57 s (2,000 k-points) and 74 s (3,888 k-points) on 16 vCPUs (Intel Xeon).", "r²SCAN single point (5 atoms, 784 k-points, spin-polarised): 99 s on 4 vCPUs (Intel Xeon).", "Together these used 42 vCPU-minutes."]}}